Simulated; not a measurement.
{"formula": "RaU(PO4)2", "space_group": "C2/c", "property": "relaxed structure and formation energy", "method": {"name": "r²SCAN+U (U = 1 eV on uranium)", "program": "dft", "known_error": "On oxides and halides of Ce and uranium in our tests, it missed measured formation enthalpies by 0.04 eV per atom on average."}, "notes": ["DFT took every step of the relaxation. No distortion of lower symmetry was looked for, except any that an order of spins or orbitals brings, so the crystal may be unstable against one.", "The values with spin–orbit coupling rest on a further run, with no atom moved and the spins started along c. All the others leave it out.", "The hull is built from a list of measured and predicted phases of these elements, in the same method. Most of those were relaxed by a learned potential and then loosely by DFT, which in a few left the potential's cell as it was.", "The energies of the metals with a U, and of O₂, F₂ and Cl₂, each have a shift that is fitted to measured formation enthalpies.", "A label such as O1 counts that element's sites, in the structure's order.", "Our list of phases has no other structure of this formula, so none was compared.", "Nearly all the compounds of Ra from which the hull is built are copies of like elements' compounds, so a missing competing phase is likelier than usual.", "The moments on uranium are the spins alone, without the orbital moment, which opposes the spin and is usually as large or larger. The real moments on uranium, and their order, may be quite different, or they may vanish.", "Radium and uranium have no stable isotopes, so this crystal is radioactive.", "The formation energy isn't corrected for spin–orbit coupling.", "In our tests on UO₂, CeO₂ and CeF₃, the gap in r²SCAN+U was about 1 to 3 eV too narrow (against the measured gaps in Chen and Kaltsoyannis, J. Phys. Chem. C 126, 11426, 2022; Lukens et al., Chemical Science, 2023; and Itoh et al., Journal of Luminescence, 2009).", "With spin–orbit coupling a gap in r²SCAN+U is usually too narrow, so it needn't be nearer the real one than the gap without.", "r²SCAN+U can choose the wrong magnetic order, or give one to a crystal that really has none."], "caution": "Some of these results are doubtful; see the notes after them.", "values": {"formation_energy_eV_per_atom": -3.143, "energy_above_hull_meV_per_atom": 0, "band_gap_eV": 1.82, "gap_is_direct": true, "least_direct_gap_eV": 1.82, "density_g_per_cm3": 6.62, "volume_Å3_per_atom": 13.66, "magnetic_order": "ferromagnetic", "kind_of_order_is_decided_in_this_method": false, "net_moment_μB_per_formula_unit": 2.0, "band_gap_with_spin_orbit_eV": 1.68, "dimensions_of_bonding": 3, "is_polar": false, "nearest_neighbours_Å": {"P–O": 1.54, "U–O": 2.34, "Ra–O": 2.85}, "neighbours": {"Ra": "14 O at 2.85 to 3.45 Å", "U": "8 O (4 at 2.34, 2 at 2.45 and 2 at 2.47 Å)", "P": "4 O (2 at 1.54 and 2 at 1.55 Å)", "O1": "1 P at 1.54 Å, 1 U at 2.47 Å and 1 Ra at 2.85 Å", "O2 and O3": "1 P at 1.54 to 1.55 Å, 1 U at 2.34 Å and 2 Ra at 3.05 to 3.45 Å", "O4": "1 P at 1.55 Å, 1 U at 2.45 Å and 2 Ra at 3.02 and 3.05 Å"}, "shortest_distances_of_other_pairs_Å": {"Ra–P": 3.7}, "lowest_mixture_of_other_formulas": [{"formula": "U2O(PO4)2", "space_group": "Cmce", "share_of_atoms": 0.542, "formation_energy_eV_per_atom": -3.119, "structure_is_from": "the Materials Project"}, {"formula": "Ra2P2O7", "space_group": "Pnma", "share_of_atoms": 0.458, "formation_energy_eV_per_atom": -3.057, "structure_is_by_analogy": true}], "energy_above_that_mixture_meV_per_atom": -53}, "structure": {"cell": {"a": 13.04, "b": 5.431, "c": 9.497, "beta": 102.86}, "sites": [["Ra", "4c", 0.25, 0.25, 0], ["U", "4e", 0, 0.1826, 0.25], ["P", "8f", 0.0874, 0.2606, 0.612], ["O", "8f", 0.0283, 0.1839, 0.9086], ["O", "8f", 0.1078, 0.4871, 0.1862], ["O", "8f", 0.1197, 0.2786, 0.4652], ["O", "8f", 0.1498, 0.0525, 0.7045]], "relaxed_in": "r²SCAN+U (U = 1 eV on uranium)", "before_relaxation": {"source": "a guess, made by putting other elements into another crystal's structure, with its cell estimated from like compounds, by learned potentials and a fit to DFT's volumes", "space_group": "C2/c", "cell": {"a": 12.96, "b": 5.465, "c": 9.595, "beta": 102.65}, "sites": [["Ra", "4c", 0.25, 0.25, 0], ["U", "4e", 0, 0.1829, 0.25], ["P", "8f", 0.0881, 0.2641, 0.6094], ["O", "8f", 0.0306, 0.1903, 0.9123], ["O", "8f", 0.1091, 0.4821, 0.1829], ["O", "8f", 0.1242, 0.2803, 0.4646], ["O", "8f", 0.1504, 0.0539, 0.7042]]}}, "notes_on_the_results": {"notes": ["The lowest orders that were compared lie within 1 meV per magnetic atom of each other, so in this method the crystal would order only below about 10 K, if at all, unless other pairs of spins couple more strongly.", "Through its 14 O, Ra shares faces with 2 U, edges with 6 Ra, 4 U and 6 P, and corners with 2 P. Through its 8 O, U shares faces with 2 Ra, edges with 4 Ra and 2 P, and corners with 4 P. Through its 4 O, P shares edges with 3 Ra and 1 U, and corners with 1 Ra and 2 U.", "The formation energy is relative to bcc Ra, uranium's fitted energy, black P (measured enthalpies usually start from red P or else from white P, which lies higher) and O₂'s fitted energy.", "The relaxed crystal is itself among the listed phases, one built by analogy with a form of BaNpP₂O₈.", "The magnetic order is undecided, since the lowest states are too close to rank with confidence.", "An order of the f orbitals shifts atoms by up to 0.03 Å, which is averaged out in the structure that is given. Before that averaging, U has 8 O at 2.31 to 2.49 Å.", "Occupations of the f shells' natural orbitals, out of 1 for each spin, with U = 1 eV on uranium: U, majority 1.00, 0.99, 0.10, 0.09, 0.06, 0.05, 0.04 and minority 0.08 × 2, 0.06, 0.04 × 2, 0.03, 0.02. These 5f orbitals are found without spin–orbit coupling, which would mix them, so the real states are combinations of them.", "The electrons with a U may settle in several states, and this is the lowest that a search found in this cell. The orbitals with a U have less symmetry than the starting structure, and the atoms were free to follow.", "The band gap is direct, at the zone-boundary point k = (1, 0, 0). Both edges of the gap belong to the majority spin. The conduction bands are as low at Γ, to within 0.01 eV. Here k is in the reciprocal axes of the conventional cell."]}, "run_times": {"relaxation_and_ground_state": ["r²SCAN+U single point, 8 runs (24 atoms): from 39 s (30 k-points, light settings) to 3.9 min (30 k-points, spin-polarised) on 4 vCPUs, summing to 12 min.", "r²SCAN+U single point, 9 runs (spin-polarised, light settings): from 16 s (24 atoms, 50 k-points) to 2.3 min (48 atoms, 18 k-points) on 16 vCPUs, summing to 11 min.", "r²SCAN+U search for the lowest filling of the orbitals, 3 runs (24 atoms, 9 k-points, spin-polarised, light settings): 43 s to 5.6 min each on 4 vCPUs (Intel Xeon), summing to 7.0 min.", "r²SCAN+U relaxation, 5 runs (spin-polarised): from 2.3 min (24 atoms, 30 k-points, 2 steps) to 14 min (48 atoms, 60 k-points, 2 steps) on 16 vCPUs (Intel Xeon), summing to 34 min.", "r²SCAN+U single point with band energies, 3 runs (24 atoms, spin-polarised): from 53 s (24 k-points, bands at 12 k-points) to 3.4 min (120 k-points, bands at 77 k-points) on 16 vCPUs, summing to 5.3 min.", "r²SCAN+U+SOC single point with band energies, 2 runs (24 atoms, 24 k-points): 4.3 min (bands at 12 k-points) and 33 min (with a search for the band edges over many further k-points) on 16 vCPUs.", "Together these used 25 vCPU-hours."]}}